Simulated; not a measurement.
{"formula": "LaCuIn", "space_group": "P-62m", "property": "surface energy and work function", "of": {"face": "(1 0 -1 0)", "termination": "La, with Cu at 0.56 Å beneath it as cut"}, "method": {"name": "r²SCAN on a slab", "program": "dft", "known_error": "In our r²SCAN tests, work functions were 0.2 eV too low on average and up to 0.7 (37 faces of 16 crystals), and five elements' mean surface energies within 21% of measurement; compounds' are untested."}, "notes": ["The surface stress is rough: in our test on one face of a metal, it went from 0.8 to 1.9 N/m with the mesh and the thickness.", "The cut breaks 12.4 La–Cu (3.11 Å), 12.4 La–In (3.35 Å), 12.4 La–La (3.94 Å) and 6.2 Cu–In (2.94 Å) bonds per nm², for the two new faces together.", "The slab is bare and stoichiometric. A learned potential (PET-OMat) chose its cut and starting positions, from which r²SCAN relaxed it. A reconstruction may have been missed, and no other thickness was tried."], "structure": {"cell": {"a": 7.578, "c": 4.257}, "sites": [["La", "3f", 0.4182, 0, 0], ["Cu", "1a", 0, 0, 0], ["Cu", "2d", "1/3", "2/3", 0.5], ["In", "3g", 0.7598, 0, 0.5]], "relaxed_in": "r²SCAN", "starting_structure": "a calculated one from the Open Quantum Materials Database", "slab": {"atoms": 18, "thickness_A": 13.1, "surface_cell": {"a": 4.26, "b": 7.58, "gamma": 90.0}}}, "values": {"surface_energy_J_per_m2": 1.12, "work_function_eV": 2.77, "tensile_surface_stress_averaged_over_directions_N_per_m": 0.8, "outer_atoms_move_out_from_slab_middle_A": {"La": -0.19}}, "ground_state": {"method": "r²SCAN", "program": "dft", "energy_above_hull_meV_per_atom": 2, "magnetic_order": "none"}, "run_times": {"this_property": ["The learned potential PET-OMat, first guess at the structure, which DFT may not use (9 atoms): 10 s on 4 vCPUs (Intel Xeon).", "The learned potential PET-OMat, screening and relaxations of candidate slabs, 3 runs (at most 112 atoms): from 22 s (1 face) to 2.1 min (11 faces) on 16 vCPUs (Intel Xeon), summing to 3.0 min.", "r²SCAN relaxation in a fixed cell, 4 runs (cell with vacuum): from 35 s (27 atoms, 25 k-points, 5 steps) to 8.8 min (72 atoms, 15 k-points, 5 steps) on 16 vCPUs (AMD EPYC), summing to 12 min.", "r²SCAN single point, 5 runs: from 36 s (27 atoms, 64 k-points, cell with vacuum) to 7.8 min (72 atoms, 28 k-points, cell with vacuum) on 16 vCPUs (AMD EPYC), summing to 14 min.", "r²SCAN single point, 3 runs (9 atoms): from 48 s (1,024 k-points) to 2.6 min (1,127 k-points) on 4 vCPUs (AMD EPYC), summing to 5.7 min.", "Together these used 8.1 vCPU-hours.", "These runs were for 4 cuts of its faces together."]}}